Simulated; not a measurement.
{"series": "on α-cristobalite SiO₂(101) with 4.9 single silanols per nm²: first MCl₅ binds at O–H and loses Cl as HCl; and in this step NH₃ replaces the grafted group's Cl with NH₂, releasing HCl", "what_changes": "the central atom M", "about": "These values are gathered from the members' own records, and the series may have further members that aren't given here. A pair of members is compared in the methods that have both. The methods disagree on it if two put it in opposite orders, each by more than any stated margin, and it's otherwise too close to tell if one is within that margin. Signs are counted likewise. A percentage is null where the mean size is within the margin. Agreement between methods doesn't show that they're right.", "quantities": [{"quantity": "the barrier from the lowest earlier minimum on the surface to the saddle, in eV", "methods_and_checks": [{"for": ["Mo", "W"], "about": "Plane-wave PAW DFT on slabs in the DFT code, with no zero-point terms. A learned potential proposed the structures, r²SCAN+rVV10 converged them, and any other method is a single point on those. This sort of step missed our check against measurements. Against 4 measured apparent activation energies, of silanes with silica's OH and of water with Al–CH₃, with zero-point terms added, r²SCAN+rVV10 was off by 0.27 eV on average (31% of their mean size), and too low in 2. On the same structures the error was 0.26 eV (30%) in HSE06-D3(BJ), 0.28 eV (33%) in rev-vdW-DF2, 0.48 eV (56%) in RPBE. Of 5 differences over 0.3 eV between those cases, r²SCAN+rVV10 had the right sign in 3, and was off by 0.45 eV (55%) on average. One reference was measured in supercritical CO₂, and one is our slope through two measured rates. No barrier of a metal precursor, or on a nitride, was checked. As a rough test of energies, one molecule's ligand exchanges in r²SCAN+rVV10 released this share of a whole cycle's measured heat, which includes the film's condensation: 72% for Al₂O₃. RPBE has no dispersion term, so can put a state that dispersion binds, as it does a large adsorbed molecule, far too high. The methods' agreement is therefore also counted without it. A value “on a cluster” is a hybrid's on the slab, corrected to the named method on a cluster that is cut from it, and so isn't independent of that hybrid's."}, {"for": ["Ta"], "about": "Plane-wave PAW DFT on slabs in the DFT code, with no zero-point terms. A learned potential proposed the structures, r²SCAN+rVV10 converged them, and any other method is a single point on those. This sort of step missed our check against measurements. Against 4 measured apparent activation energies, of silanes with silica's OH and of water with Al–CH₃, with zero-point terms added, r²SCAN+rVV10 was off by 0.27 eV on average (31% of their mean size), and too low in 2. On the same structures the error was 0.26 eV (30%) in HSE06-D3(BJ), 0.28 eV (33%) in rev-vdW-DF2, 0.48 eV (56%) in RPBE. Of 5 differences over 0.3 eV between those cases, r²SCAN+rVV10 had the right sign in 3, and was off by 0.45 eV (55%) on average. One reference was measured in supercritical CO₂, and one is our slope through two measured rates. No barrier of a metal precursor, or on a nitride, was checked. As a rough test of energies, one molecule's ligand exchanges in r²SCAN+rVV10 released this share of a whole cycle's measured heat, which includes the film's condensation: 72% for Al₂O₃. RPBE has no dispersion term, so can put a state that dispersion binds, as it does a large adsorbed molecule, far too high. The methods' agreement is therefore also counted without it."}], "members": [{"member": "Mo", "r²SCAN+rVV10": 1.55, "CCSD(T) on a cluster": 1.37, "HSE06-D3(BJ)": 1.38, "rev-vdW-DF2": 1.45, "RPBE": 1.06, "ωB97M-V on a cluster": 1.37}, {"member": "Ta", "r²SCAN+rVV10": 1.54, "HSE06-D3(BJ)": 1.57, "rev-vdW-DF2": 1.48, "RPBE": 1.51, "ωB97M-V": 1.64}, {"member": "W", "note": "Its own record lists a doubt. Its saddle is very loose, or another motion's.", "r²SCAN+rVV10": 1.67, "HSE06-D3(BJ)": 1.55, "rev-vdW-DF2": 1.53, "RPBE": 1.17, "ωB97M-V on a cluster": 1.57}], "agreement": {"margin": 0.03, "all methods but CCSD(T) on a cluster and RPBE and ωB97M-V on a cluster": {"on_each_member's_sign": {"agree": 3, "disagree": 0}, "on_each_pair's_order": {"agree": 1, "disagree": 0, "too_close_to_tell": 2}}, "all methods": {"on_each_member's_sign": {"agree": 3, "disagree": 0}, "on_each_pair's_order": {"agree": 1, "disagree": 1, "too_close_to_tell": 1}}, "HSE06-D3(BJ) against r²SCAN+rVV10": {"on_each_member's_sign": {"agree": 3, "disagree": 0}, "on_each_pair's_order": {"agree": 1, "disagree": 0, "too_close_to_tell": 2}, "mean_difference": -0.0867, "mean_absolute_difference_as_percent_of_the_mean_size": 6.7, "mean_absolute_difference_in_changes_between_members_as_percent_of_their_mean_size": 153.8}, "rev-vdW-DF2 against r²SCAN+rVV10": {"on_each_member's_sign": {"agree": 3, "disagree": 0}, "on_each_pair's_order": {"agree": 2, "disagree": 0, "too_close_to_tell": 1}, "mean_difference": -0.1, "mean_absolute_difference_as_percent_of_the_mean_size": 6.3, "mean_absolute_difference_in_changes_between_members_as_percent_of_their_mean_size": 61.5}, "RPBE against r²SCAN+rVV10": {"on_each_member's_sign": {"agree": 3, "disagree": 0}, "on_each_pair's_order": {"agree": 1, "disagree": 1, "too_close_to_tell": 1}, "mean_difference": -0.34, "mean_absolute_difference_as_percent_of_the_mean_size": 21.4, "mean_absolute_difference_in_changes_between_members_as_percent_of_their_mean_size": 361.5}, "ωB97M-V on a cluster against r²SCAN+rVV10": {"on_each_member's_sign": {"agree": 2, "disagree": 0}, "on_each_pair's_order": {"agree": 1, "disagree": 0}, "mean_difference": -0.14, "mean_absolute_difference_as_percent_of_the_mean_size": 8.7, "mean_absolute_difference_in_changes_between_members_as_percent_of_their_mean_size": 66.7}}}, {"quantity": "the largest rise on the whole way from the reactants to the products, any desorption included, in eV", "methods_and_checks": [{"for": ["Mo", "W"], "about": "Plane-wave PAW DFT on slabs in the DFT code, with no zero-point terms. A learned potential proposed the structures, r²SCAN+rVV10 converged them, and any other method is a single point on those. This sort of step missed our check against measurements. Against 4 measured apparent activation energies, of silanes with silica's OH and of water with Al–CH₃, with zero-point terms added, r²SCAN+rVV10 was off by 0.27 eV on average (31% of their mean size), and too low in 2. On the same structures the error was 0.26 eV (30%) in HSE06-D3(BJ), 0.28 eV (33%) in rev-vdW-DF2, 0.48 eV (56%) in RPBE. Of 5 differences over 0.3 eV between those cases, r²SCAN+rVV10 had the right sign in 3, and was off by 0.45 eV (55%) on average. One reference was measured in supercritical CO₂, and one is our slope through two measured rates. No barrier of a metal precursor, or on a nitride, was checked. As a rough test of energies, one molecule's ligand exchanges in r²SCAN+rVV10 released this share of a whole cycle's measured heat, which includes the film's condensation: 72% for Al₂O₃. RPBE has no dispersion term, so can put a state that dispersion binds, as it does a large adsorbed molecule, far too high. The methods' agreement is therefore also counted without it. A value “on a cluster” is a hybrid's on the slab, corrected to the named method on a cluster that is cut from it, and so isn't independent of that hybrid's."}, {"for": ["Ta"], "about": "Plane-wave PAW DFT on slabs in the DFT code, with no zero-point terms. A learned potential proposed the structures, r²SCAN+rVV10 converged them, and any other method is a single point on those. This sort of step missed our check against measurements. Against 4 measured apparent activation energies, of silanes with silica's OH and of water with Al–CH₃, with zero-point terms added, r²SCAN+rVV10 was off by 0.27 eV on average (31% of their mean size), and too low in 2. On the same structures the error was 0.26 eV (30%) in HSE06-D3(BJ), 0.28 eV (33%) in rev-vdW-DF2, 0.48 eV (56%) in RPBE. Of 5 differences over 0.3 eV between those cases, r²SCAN+rVV10 had the right sign in 3, and was off by 0.45 eV (55%) on average. One reference was measured in supercritical CO₂, and one is our slope through two measured rates. No barrier of a metal precursor, or on a nitride, was checked. As a rough test of energies, one molecule's ligand exchanges in r²SCAN+rVV10 released this share of a whole cycle's measured heat, which includes the film's condensation: 72% for Al₂O₃. RPBE has no dispersion term, so can put a state that dispersion binds, as it does a large adsorbed molecule, far too high. The methods' agreement is therefore also counted without it."}], "members": [{"member": "Mo", "r²SCAN+rVV10": 1.87, "CCSD(T) on a cluster": 1.69, "HSE06-D3(BJ)": 1.74, "rev-vdW-DF2": 1.76, "RPBE": 1.14, "ωB97M-V on a cluster": 1.68}, {"member": "Ta", "r²SCAN+rVV10": 1.98, "HSE06-D3(BJ)": 1.93, "rev-vdW-DF2": 1.81, "RPBE": 1.51, "ωB97M-V": 1.9}, {"member": "W", "note": "Its own record lists a doubt.", "r²SCAN+rVV10": 1.85, "HSE06-D3(BJ)": 1.77, "rev-vdW-DF2": 1.71, "RPBE": 1.17, "ωB97M-V on a cluster": 1.74}], "agreement": {"margin": 0.03, "all methods but CCSD(T) on a cluster and RPBE and ωB97M-V on a cluster": {"on_each_member's_sign": {"agree": 3, "disagree": 0}, "on_each_pair's_order": {"agree": 2, "disagree": 0, "too_close_to_tell": 1}}, "all methods": {"on_each_member's_sign": {"agree": 3, "disagree": 0}, "on_each_pair's_order": {"agree": 2, "disagree": 1}}, "HSE06-D3(BJ) against r²SCAN+rVV10": {"on_each_member's_sign": {"agree": 3, "disagree": 0}, "on_each_pair's_order": {"agree": 2, "disagree": 0, "too_close_to_tell": 1}, "mean_difference": -0.0867, "mean_absolute_difference_as_percent_of_the_mean_size": 4.6, "mean_absolute_difference_in_changes_between_members_as_percent_of_their_mean_size": 61.5}, "rev-vdW-DF2 against r²SCAN+rVV10": {"on_each_member's_sign": {"agree": 3, "disagree": 0}, "on_each_pair's_order": {"agree": 2, "disagree": 0, "too_close_to_tell": 1}, "mean_difference": -0.14, "mean_absolute_difference_as_percent_of_the_mean_size": 7.4, "mean_absolute_difference_in_changes_between_members_as_percent_of_their_mean_size": 46.2}, "RPBE against r²SCAN+rVV10": {"on_each_member's_sign": {"agree": 3, "disagree": 0}, "on_each_pair's_order": {"agree": 2, "disagree": 0, "too_close_to_tell": 1}, "mean_difference": -0.627, "mean_absolute_difference_as_percent_of_the_mean_size": 33.0, "mean_absolute_difference_in_changes_between_members_as_percent_of_their_mean_size": 200.0}, "ωB97M-V on a cluster against r²SCAN+rVV10": {"on_each_member's_sign": {"agree": 2, "disagree": 0}, "on_each_pair's_order": {"agree": 0, "disagree": 0, "too_close_to_tell": 1}, "mean_difference": -0.15, "mean_absolute_difference_as_percent_of_the_mean_size": 8.1, "mean_absolute_difference_in_changes_between_members_as_percent_of_their_mean_size": null}}}, {"quantity": "the saddle's energy from the gas, in eV", "methods_and_checks": [{"for": ["Mo", "W"], "about": "Plane-wave PAW DFT on slabs in the DFT code, with no zero-point terms. A learned potential proposed the structures, r²SCAN+rVV10 converged them, and any other method is a single point on those. This sort of step missed our check against measurements. Against 4 measured apparent activation energies, of silanes with silica's OH and of water with Al–CH₃, with zero-point terms added, r²SCAN+rVV10 was off by 0.27 eV on average (31% of their mean size), and too low in 2. On the same structures the error was 0.26 eV (30%) in HSE06-D3(BJ), 0.28 eV (33%) in rev-vdW-DF2, 0.48 eV (56%) in RPBE. Of 5 differences over 0.3 eV between those cases, r²SCAN+rVV10 had the right sign in 3, and was off by 0.45 eV (55%) on average. One reference was measured in supercritical CO₂, and one is our slope through two measured rates. No barrier of a metal precursor, or on a nitride, was checked. As a rough test of energies, one molecule's ligand exchanges in r²SCAN+rVV10 released this share of a whole cycle's measured heat, which includes the film's condensation: 72% for Al₂O₃. RPBE has no dispersion term, so can put a state that dispersion binds, as it does a large adsorbed molecule, far too high. The methods' agreement is therefore also counted without it. A value “on a cluster” is a hybrid's on the slab, corrected to the named method on a cluster that is cut from it, and so isn't independent of that hybrid's."}, {"for": ["Ta"], "about": "Plane-wave PAW DFT on slabs in the DFT code, with no zero-point terms. A learned potential proposed the structures, r²SCAN+rVV10 converged them, and any other method is a single point on those. This sort of step missed our check against measurements. Against 4 measured apparent activation energies, of silanes with silica's OH and of water with Al–CH₃, with zero-point terms added, r²SCAN+rVV10 was off by 0.27 eV on average (31% of their mean size), and too low in 2. On the same structures the error was 0.26 eV (30%) in HSE06-D3(BJ), 0.28 eV (33%) in rev-vdW-DF2, 0.48 eV (56%) in RPBE. Of 5 differences over 0.3 eV between those cases, r²SCAN+rVV10 had the right sign in 3, and was off by 0.45 eV (55%) on average. One reference was measured in supercritical CO₂, and one is our slope through two measured rates. No barrier of a metal precursor, or on a nitride, was checked. As a rough test of energies, one molecule's ligand exchanges in r²SCAN+rVV10 released this share of a whole cycle's measured heat, which includes the film's condensation: 72% for Al₂O₃. RPBE has no dispersion term, so can put a state that dispersion binds, as it does a large adsorbed molecule, far too high. The methods' agreement is therefore also counted without it."}], "members": [{"member": "Mo", "r²SCAN+rVV10": 0.03, "CCSD(T) on a cluster": -0.1, "HSE06-D3(BJ)": -0.03, "rev-vdW-DF2": 0.07, "RPBE": 0.32, "ωB97M-V on a cluster": -0.06}, {"member": "Ta", "r²SCAN+rVV10": 0.05, "HSE06-D3(BJ)": 0.03, "rev-vdW-DF2": 0.08, "RPBE": 0.34, "ωB97M-V": 0.16}, {"member": "W", "note": "Its own record lists a doubt. Its saddle is very loose, or another motion's.", "r²SCAN+rVV10": -0.01, "HSE06-D3(BJ)": -0.19, "rev-vdW-DF2": -0.05, "RPBE": -0.19, "ωB97M-V on a cluster": -0.1}], "agreement": {"margin": 0.03, "all methods but CCSD(T) on a cluster and RPBE and ωB97M-V on a cluster": {"on_each_member's_sign": {"agree": 0, "disagree": 0, "too_close_to_tell": 3}, "on_each_pair's_order": {"agree": 2, "disagree": 0, "too_close_to_tell": 1}}, "all methods": {"on_each_member's_sign": {"agree": 0, "disagree": 1, "too_close_to_tell": 2}, "on_each_pair's_order": {"agree": 2, "disagree": 0, "too_close_to_tell": 1}}, "HSE06-D3(BJ) against r²SCAN+rVV10": {"on_each_member's_sign": {"agree": 0, "disagree": 0, "too_close_to_tell": 3}, "on_each_pair's_order": {"agree": 2, "disagree": 0, "too_close_to_tell": 1}, "mean_difference": -0.0867, "mean_absolute_difference_as_percent_of_the_mean_size": null, "mean_absolute_difference_in_changes_between_members_as_percent_of_their_mean_size": 266.7}, "rev-vdW-DF2 against r²SCAN+rVV10": {"on_each_member's_sign": {"agree": 1, "disagree": 0, "too_close_to_tell": 2}, "on_each_pair's_order": {"agree": 2, "disagree": 0, "too_close_to_tell": 1}, "mean_difference": 0.01, "mean_absolute_difference_as_percent_of_the_mean_size": null, "mean_absolute_difference_in_changes_between_members_as_percent_of_their_mean_size": 133.3}, "RPBE against r²SCAN+rVV10": {"on_each_member's_sign": {"agree": 1, "disagree": 0, "too_close_to_tell": 2}, "on_each_pair's_order": {"agree": 2, "disagree": 0, "too_close_to_tell": 1}, "mean_difference": 0.133, "mean_absolute_difference_as_percent_of_the_mean_size": null, "mean_absolute_difference_in_changes_between_members_as_percent_of_their_mean_size": 783.3}, "ωB97M-V on a cluster against r²SCAN+rVV10": {"on_each_member's_sign": {"agree": 0, "disagree": 0, "too_close_to_tell": 2}, "on_each_pair's_order": {"agree": 1, "disagree": 0}, "mean_difference": -0.09, "mean_absolute_difference_as_percent_of_the_mean_size": null, "mean_absolute_difference_in_changes_between_members_as_percent_of_their_mean_size": 0.0}}}, {"quantity": "the adsorption energy, in eV", "methods_and_checks": [{"for": ["Mo", "W"], "about": "Plane-wave PAW DFT on slabs in the DFT code, with no zero-point terms. A learned potential proposed the structures, r²SCAN+rVV10 converged them, and any other method is a single point on those. This sort of step missed our check against measurements. Against 4 measured apparent activation energies, of silanes with silica's OH and of water with Al–CH₃, with zero-point terms added, r²SCAN+rVV10 was off by 0.27 eV on average (31% of their mean size), and too low in 2. On the same structures the error was 0.26 eV (30%) in HSE06-D3(BJ), 0.28 eV (33%) in rev-vdW-DF2, 0.48 eV (56%) in RPBE. Of 5 differences over 0.3 eV between those cases, r²SCAN+rVV10 had the right sign in 3, and was off by 0.45 eV (55%) on average. One reference was measured in supercritical CO₂, and one is our slope through two measured rates. No barrier of a metal precursor, or on a nitride, was checked. As a rough test of energies, one molecule's ligand exchanges in r²SCAN+rVV10 released this share of a whole cycle's measured heat, which includes the film's condensation: 72% for Al₂O₃. RPBE has no dispersion term, so can put a state that dispersion binds, as it does a large adsorbed molecule, far too high. The methods' agreement is therefore also counted without it. A value “on a cluster” is a hybrid's on the slab, corrected to the named method on a cluster that is cut from it, and so isn't independent of that hybrid's."}, {"for": ["Ta"], "about": "Plane-wave PAW DFT on slabs in the DFT code, with no zero-point terms. A learned potential proposed the structures, r²SCAN+rVV10 converged them, and any other method is a single point on those. This sort of step missed our check against measurements. Against 4 measured apparent activation energies, of silanes with silica's OH and of water with Al–CH₃, with zero-point terms added, r²SCAN+rVV10 was off by 0.27 eV on average (31% of their mean size), and too low in 2. On the same structures the error was 0.26 eV (30%) in HSE06-D3(BJ), 0.28 eV (33%) in rev-vdW-DF2, 0.48 eV (56%) in RPBE. Of 5 differences over 0.3 eV between those cases, r²SCAN+rVV10 had the right sign in 3, and was off by 0.45 eV (55%) on average. One reference was measured in supercritical CO₂, and one is our slope through two measured rates. No barrier of a metal precursor, or on a nitride, was checked. As a rough test of energies, one molecule's ligand exchanges in r²SCAN+rVV10 released this share of a whole cycle's measured heat, which includes the film's condensation: 72% for Al₂O₃. RPBE has no dispersion term, so can put a state that dispersion binds, as it does a large adsorbed molecule, far too high. The methods' agreement is therefore also counted without it."}], "members": [{"member": "Mo", "r²SCAN+rVV10": -1.52, "CCSD(T) on a cluster": -1.46, "HSE06-D3(BJ)": -1.42, "rev-vdW-DF2": -1.38, "RPBE": -0.74, "ωB97M-V on a cluster": -1.43}, {"member": "Ta", "note": "In its adsorbed state a bond of the surface's own has already changed.", "r²SCAN+rVV10": -1.49, "HSE06-D3(BJ)": -1.54, "rev-vdW-DF2": -1.4, "RPBE": -1.17, "ωB97M-V": -1.48}, {"member": "W", "note": "Its own record lists a doubt. In its adsorbed state a bond of the surface's own has already changed.", "r²SCAN+rVV10": -1.68, "HSE06-D3(BJ)": -1.74, "rev-vdW-DF2": -1.58, "RPBE": -1.36, "ωB97M-V on a cluster": -1.67}], "agreement": {"margin": 0.03, "all methods but CCSD(T) on a cluster and RPBE and ωB97M-V on a cluster": {"on_each_member's_sign": {"agree": 3, "disagree": 0}, "on_each_pair's_order": {"agree": 2, "disagree": 0, "too_close_to_tell": 1}}, "all methods": {"on_each_member's_sign": {"agree": 3, "disagree": 0}, "on_each_pair's_order": {"agree": 2, "disagree": 0, "too_close_to_tell": 1}}, "HSE06-D3(BJ) against r²SCAN+rVV10": {"on_each_member's_sign": {"agree": 3, "disagree": 0}, "on_each_pair's_order": {"agree": 2, "disagree": 0, "too_close_to_tell": 1}, "mean_difference": -0.00333, "mean_absolute_difference_as_percent_of_the_mean_size": 4.5, "mean_absolute_difference_in_changes_between_members_as_percent_of_their_mean_size": 84.2}, "rev-vdW-DF2 against r²SCAN+rVV10": {"on_each_member's_sign": {"agree": 3, "disagree": 0}, "on_each_pair's_order": {"agree": 2, "disagree": 0, "too_close_to_tell": 1}, "mean_difference": 0.11, "mean_absolute_difference_as_percent_of_the_mean_size": 7.0, "mean_absolute_difference_in_changes_between_members_as_percent_of_their_mean_size": 26.3}, "RPBE against r²SCAN+rVV10": {"on_each_member's_sign": {"agree": 3, "disagree": 0}, "on_each_pair's_order": {"agree": 2, "disagree": 0, "too_close_to_tell": 1}, "mean_difference": 0.473, "mean_absolute_difference_as_percent_of_the_mean_size": 30.3, "mean_absolute_difference_in_changes_between_members_as_percent_of_their_mean_size": 242.1}, "ωB97M-V on a cluster against r²SCAN+rVV10": {"on_each_member's_sign": {"agree": 2, "disagree": 0}, "on_each_pair's_order": {"agree": 1, "disagree": 0}, "mean_difference": 0.05, "mean_absolute_difference_as_percent_of_the_mean_size": 3.1, "mean_absolute_difference_in_changes_between_members_as_percent_of_their_mean_size": 50.0}}}, {"quantity": "the reaction energy, in eV", "methods_and_checks": [{"for": ["Mo", "W"], "about": "Plane-wave PAW DFT on slabs in the DFT code, with no zero-point terms. A learned potential proposed the structures, r²SCAN+rVV10 converged them, and any other method is a single point on those. This sort of step missed our check against measurements. Against 4 measured apparent activation energies, of silanes with silica's OH and of water with Al–CH₃, with zero-point terms added, r²SCAN+rVV10 was off by 0.27 eV on average (31% of their mean size), and too low in 2. On the same structures the error was 0.26 eV (30%) in HSE06-D3(BJ), 0.28 eV (33%) in rev-vdW-DF2, 0.48 eV (56%) in RPBE. Of 5 differences over 0.3 eV between those cases, r²SCAN+rVV10 had the right sign in 3, and was off by 0.45 eV (55%) on average. One reference was measured in supercritical CO₂, and one is our slope through two measured rates. No barrier of a metal precursor, or on a nitride, was checked. As a rough test of energies, one molecule's ligand exchanges in r²SCAN+rVV10 released this share of a whole cycle's measured heat, which includes the film's condensation: 72% for Al₂O₃. RPBE has no dispersion term, so can put a state that dispersion binds, as it does a large adsorbed molecule, far too high. The methods' agreement is therefore also counted without it. A value “on a cluster” is a hybrid's on the slab, corrected to the named method on a cluster that is cut from it, and so isn't independent of that hybrid's."}, {"for": ["Ta"], "about": "Plane-wave PAW DFT on slabs in the DFT code, with no zero-point terms. A learned potential proposed the structures, r²SCAN+rVV10 converged them, and any other method is a single point on those. This sort of step missed our check against measurements. Against 4 measured apparent activation energies, of silanes with silica's OH and of water with Al–CH₃, with zero-point terms added, r²SCAN+rVV10 was off by 0.27 eV on average (31% of their mean size), and too low in 2. On the same structures the error was 0.26 eV (30%) in HSE06-D3(BJ), 0.28 eV (33%) in rev-vdW-DF2, 0.48 eV (56%) in RPBE. Of 5 differences over 0.3 eV between those cases, r²SCAN+rVV10 had the right sign in 3, and was off by 0.45 eV (55%) on average. One reference was measured in supercritical CO₂, and one is our slope through two measured rates. No barrier of a metal precursor, or on a nitride, was checked. As a rough test of energies, one molecule's ligand exchanges in r²SCAN+rVV10 released this share of a whole cycle's measured heat, which includes the film's condensation: 72% for Al₂O₃. RPBE has no dispersion term, so can put a state that dispersion binds, as it does a large adsorbed molecule, far too high. The methods' agreement is therefore also counted without it."}], "members": [{"member": "Mo", "r²SCAN+rVV10": 0.07, "HSE06-D3(BJ)": 0.03, "rev-vdW-DF2": 0.07, "RPBE": 0.08}, {"member": "Ta", "note": "In RPBE another of its products lies lower.", "r²SCAN+rVV10": 0.37, "HSE06-D3(BJ)": 0.37, "rev-vdW-DF2": 0.36, "RPBE": 0.38, "ωB97M-V": 0.29}, {"member": "W", "note": "Its own record lists a doubt. In RPBE another of its products lies lower.", "r²SCAN+rVV10": 0.04, "HSE06-D3(BJ)": 0.03, "rev-vdW-DF2": 0.04, "RPBE": 0.01}], "agreement": {"margin": 0.03, "all methods but RPBE": {"on_each_member's_sign": {"agree": 1, "disagree": 0, "too_close_to_tell": 2}, "on_each_pair's_order": {"agree": 2, "disagree": 0, "too_close_to_tell": 1}}, "all methods": {"on_each_member's_sign": {"agree": 1, "disagree": 0, "too_close_to_tell": 2}, "on_each_pair's_order": {"agree": 2, "disagree": 0, "too_close_to_tell": 1}}, "HSE06-D3(BJ) against r²SCAN+rVV10": {"on_each_member's_sign": {"agree": 1, "disagree": 0, "too_close_to_tell": 2}, "on_each_pair's_order": {"agree": 2, "disagree": 0, "too_close_to_tell": 1}, "mean_difference": -0.0167, "mean_absolute_difference_as_percent_of_the_mean_size": 10.4, "mean_absolute_difference_in_changes_between_members_as_percent_of_their_mean_size": 12.1}, "rev-vdW-DF2 against r²SCAN+rVV10": {"on_each_member's_sign": {"agree": 3, "disagree": 0}, "on_each_pair's_order": {"agree": 2, "disagree": 0, "too_close_to_tell": 1}, "mean_difference": -0.00333, "mean_absolute_difference_as_percent_of_the_mean_size": 2.1, "mean_absolute_difference_in_changes_between_members_as_percent_of_their_mean_size": 3.0}, "RPBE against r²SCAN+rVV10": {"on_each_member's_sign": {"agree": 2, "disagree": 0, "too_close_to_tell": 1}, "on_each_pair's_order": {"agree": 2, "disagree": 0, "too_close_to_tell": 1}, "mean_difference": -0.00333, "mean_absolute_difference_as_percent_of_the_mean_size": 10.4, "mean_absolute_difference_in_changes_between_members_as_percent_of_their_mean_size": 12.1}}}]}